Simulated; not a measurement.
{"formula": "Na3LaBi2S6", "space_group": "C2/m", "property": "electric field gradients and quadrupole couplings", "method": {"name": "r²SCAN", "program": "dft", "known_error": "In our tests on 74 crystals, 83 quadrupole couplings of various elements lay typically 10% from the measured ones, and within 25% four times in five, though small ones can be far off."}, "notes": ["The gradients are for atoms at rest. Vzz is the tensor's principal value of largest size. A coupling is the size of eQVzz/h, for the isotope's tabulated quadrupole moment Q (Stone, IAEA, INDC(NDS)-0833, 2021, and for Bi arXiv:2503.19488). A site's number counts its element's sites in the structure's order. The gradients are calculated with harder PAW data than usual, which can change the gradients at elements other than Bi by about a tenth.", "Spin–orbit coupling is left out, which can move the gradients at and beside Bi. In our tests it moved some heavy elements' by next to nothing, and Bi's in Bi₂Se₃ by over half.", "The remaining notes are on the crystal's structure and ground state.", "Without spin–orbit coupling, the gap in r²SCAN of a compound of Pb, Bi or Po can be far wider than the real one, as it is in PbTe and Bi₂Te₃.", "With spin–orbit coupling a gap in r²SCAN is usually too narrow, so it needn't be nearer the real one than the gap without."], "values": {"sites": {"Na1": {"Vzz_1e21_V_per_m2": -0.37, "asymmetry": 0.1, "isotope": "23Na", "quadrupole_coupling_size_MHz": 0.923, "highest_NQR_line_MHz": 0.462}, "Na2": {"Vzz_1e21_V_per_m2": 0.166, "asymmetry": 0.74, "isotope": "23Na", "quadrupole_coupling_size_MHz": 0.418, "highest_NQR_line_MHz": 0.227}, "La": {"Vzz_1e21_V_per_m2": 3.7, "asymmetry": 0.16, "isotope": "139La", "quadrupole_coupling_size_MHz": 18.4, "highest_NQR_line_MHz": 3.94}, "Bi": {"Vzz_1e21_V_per_m2": 0.33, "asymmetry": 0.48, "Vzz_axis": "at 56° to its shortest bond (to S)", "isotope": "209Bi", "quadrupole_coupling_size_MHz": 3.36, "highest_NQR_line_MHz": 0.549}, "S1": {"Vzz_1e21_V_per_m2": -6.36, "asymmetry": 0.03, "isotope": "33S", "quadrupole_coupling_size_MHz": 10.7, "highest_NQR_line_MHz": 5.33}, "S2": {"Vzz_1e21_V_per_m2": -6.41, "asymmetry": 0.08, "isotope": "33S", "quadrupole_coupling_size_MHz": 10.8, "highest_NQR_line_MHz": 5.38}}}, "structure": {"cell": {"a": 7.108, "b": 12.315, "c": 7.106, "beta": 109.43}, "sites": [["Na", "2a", 0, 0, 0], ["Na", "4g", 0, 0.33, 0], ["La", "2d", 0, 0.5, 0.5], ["Bi", "4h", 0, 0.1665, 0.5], ["S", "4i", 0.2405, 0, 0.7395], ["S", "8j", 0.2485, 0.3303, 0.7376]], "relaxed_in": "r²SCAN", "starting_structure": "a calculated one from the Alexandria database"}, "ground_state": {"method": "r²SCAN", "program": "dft", "energy_above_hull_meV_per_atom": 0, "magnetic_order": "none"}, "notes_on_the_results": {"notes": ["By Löwdin's projections, Bi's p orbital along the axis of Vzz holds 0.71 electrons, and the two across it 0.71 each on average. These counts move charge from anions to cations, so they compare only between sites with like neighbours, and to about 0.03 electron. In our tests an imbalance of under 0.2 electron followed the gradient poorly."]}, "run_times": {"this_property": ["r²SCAN single point with electric field gradients (12 atoms, 135 k-points, 800 eV cutoff): 29 s on 4 vCPUs (AMD EPYC).", "r²SCAN single point (12 atoms, 135 k-points): 19 s on 4 vCPUs (AMD EPYC).", "Together these used 3.2 vCPU-minutes."]}}